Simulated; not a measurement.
{"formula": "Sr3PaO6", "space_group": "R-3", "property": "magnetic ground state among collinear orders", "method": {"name": "r²SCAN", "program": "dft", "known_error": "On oxides and halides that come out as metals without a U in our tests, it told rightly whether a magnet has a net moment or is an antiferromagnet in 25 of 44, and gave moments to 32 of 38 that have no magnetic order. Its competing phases and elements may have used any of our builds. Put on one zero, their energies agreed within 0.13 meV per atom in nine of ten, but about one magnetic run in fifty ended in another state."}, "notes": ["The moments are spins alone, and a site's is that within a sphere whose radius is about 0.4 of its atom's shortest bond.", "A label such as Pa1 counts that element's sites, in the structure's order.", "The values with spin–orbit coupling rest on a further run, with no atom moved and the spins started along c. All the others leave it out.", "Few compounds of Pa have been made, so a missing competing phase is likelier than usual.", "The ground state's two gaps alone don't show whether spin–orbit coupling has inverted the bands.", "Without a U, r²SCAN can turn an insulating oxide or halide with moments into a metal.", "r²SCAN can give a metal moments that are too large, or that the real one lacks, and can choose the wrong order."], "caution": "Some of these results are doubtful; see the notes after them.", "values": {"magnetic_order": "ferromagnetic", "kind_of_order_is_decided_in_this_method": false, "net_moment_μB_per_formula_unit": 1.0, "magnetisation_T": 0.065, "site_moments_μB": {"Pa1": 0.08, "Pa2": 0.08, "O1": 0.15, "O2": 0.14}, "spin_polarisation_at_fermi_level_percent": -100, "whole_band_gap_of_the_insulating_spin_eV": 4.11, "with_spin_orbit": {"net_spin_moment_μB_per_formula_unit": 0.85}, "without_it_on_the_same_k_points": {"net_spin_moment_μB_per_formula_unit": 1.0}, "list_of_orders": [{"order": "parallel spins", "energy_meV_per_magnetic_atom": 0}, {"order": "no moments", "energy_meV_per_magnetic_atom": 84}]}, "structure": {"cell": {"a": 10.138, "c": 12.085}, "sites": [["Sr", "18f", 0.036, 0.2669, 0.2131], ["Pa", "3a", 0, 0, 0], ["Pa", "3b", 0, 0, 0.5], ["O", "18f", 0.025, 0.1739, 0.8867], ["O", "18f", 0.0284, 0.1963, 0.4097]], "relaxed_in": "r²SCAN", "starting_structure": "a calculated one from the Alexandria database"}, "ground_state": {"method": "r²SCAN", "program": "dft", "energy_above_hull_meV_per_atom": 59}, "notes_on_the_results": {"notes": ["A rougher run with slight opposed spins ended close enough in energy to parallel spins that those may not be the lowest, so the kind of order isn't decided.", "By their coarse meshes of k-points, the list's energies can be several meV off.", "The polarisation is averaged over about 0.1 eV, and is negative since it favours the minority spin.", "This is the lowest state found from six collinear starts. The list's distances and energies, per Pa, are from rougher runs with fewer k-points, on the structure relaxed from parallel spins. With the two compared states relaxed and with the full k-points, the best other state lies 80 meV per Pa higher. One rougher run, whose opposed spins are slight within the atomic spheres, ended 11.6 meV per Pa above parallel spins, and isn't counted among the other states. So parallel spins may lead by less or not at all.", "It is a half-metal, with its gap in the majority spin."]}}